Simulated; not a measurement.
{"formula": "Mg6Pd2Bi", "space_group": "Immm", "property": "electric field gradients and quadrupole couplings", "method": {"name": "r²SCAN", "program": "our DFT code", "known_error": "In our tests on 74 crystals, 83 quadrupole couplings of various elements lay typically 10% from the measured ones, and within 25% four times in five, though small ones can be far off."}, "notes": ["The gradients are for atoms at rest. Vzz is the tensor's principal value of largest size. A coupling is the size of eQVzz/h, for the isotope's tabulated quadrupole moment Q (Stone, IAEA, INDC(NDS)-0833, 2021, and for Bi arXiv:2503.19488). A site's number counts its element's sites in the structure's order. The gradients are calculated with harder PAW data than usual, which can change the gradients at elements other than Bi by about a tenth.", "Spin–orbit coupling is left out, which can move the gradients at and beside Bi. In our tests it moved some heavy elements' by next to nothing, and Bi's in Bi₂Se₃ by over half."], "caution": "Some of these results are doubtful; see the notes after them.", "values": {"sites": {"Mg1": {"Vzz_1e21_V_per_m2": -0.49, "asymmetry": 0.88, "isotope": "25Mg", "quadrupole_coupling_size_MHz": 2.37, "highest_NQR_line_MHz": 0.64}, "Mg2": {"Vzz_1e21_V_per_m2": 1.15, "asymmetry": 0.38, "isotope": "25Mg", "quadrupole_coupling_size_MHz": 5.52, "highest_NQR_line_MHz": 1.61}, "Mg3": {"Vzz_1e21_V_per_m2": -2.09, "asymmetry": 0.26, "isotope": "25Mg", "quadrupole_coupling_size_MHz": 10.0, "highest_NQR_line_MHz": 2.97}, "Pd1": {"Vzz_1e21_V_per_m2": 6.31, "asymmetry": 0.37, "isotope": "105Pd", "quadrupole_coupling_size_MHz": 101, "highest_NQR_line_MHz": 29.4}, "Pd2": {"Vzz_1e21_V_per_m2": 1.14, "asymmetry": 0.29, "isotope": "105Pd", "quadrupole_coupling_size_MHz": 18.2, "highest_NQR_line_MHz": 5.36}, "Bi1": {"Vzz_1e21_V_per_m2": 37.0, "asymmetry": 0.78, "Vzz_axis": "along a (towards a neighbouring Pd)", "isotope": "209Bi", "quadrupole_coupling_size_MHz": 377, "highest_NQR_line_MHz": 59.7}, "Bi2": {"Vzz_1e21_V_per_m2": 9.45, "asymmetry": 0.17, "Vzz_axis": "along c", "isotope": "209Bi", "quadrupole_coupling_size_MHz": 96.5, "highest_NQR_line_MHz": 16.0}}}, "structure": {"cell": {"a": 8.879, "b": 8.898, "c": 9.694}, "sites": [["Mg", "8l", 0, 0.1926, 0.1611], ["Mg", "8m", 0.2768, 0, 0.2491], ["Mg", "8n", 0.3196, 0.2926, 0], ["Pd", "4e", 0.1648, 0, 0], ["Pd", "4i", 0, 0, 0.3614], ["Bi", "2b", 0, 0.5, 0.5], ["Bi", "2d", 0.5, 0, 0.5]], "relaxed_in": "r²SCAN", "starting_structure": "a calculated one from the Alexandria database"}, "ground_state": {"method": "r²SCAN", "program": "our DFT code", "energy_above_hull_meV_per_atom": 90, "magnetic_order": "none"}, "notes_on_the_results": {"notes": ["At Bi2, a coarser mesh of k-points changes the gradient by 6%.", "By Löwdin's projections, Bi1's p orbital along the axis of Vzz holds 1.36 electrons, and the two across it 1.58 each on average; Bi2's p orbital along the axis of Vzz holds 1.56 electrons, and the two across it 1.58 each on average. These counts move charge from anions to cations, so they compare only between sites with like neighbours, and to about 0.03 electron. In our tests such counts followed large changes of a gradient, but not always those of about 10%.", "The gradient at Pd1 and Pd2 is what is left of large parts that cancel. In our repeats of gradients over 0.3 × 10²¹ V/m² that passed our other checks, our DFT code's and VASP's sizes differed by over a quarter at 3 of 36 sites of Pd and 12 of 55 of Pt.", "At Mg1, Mg2, Mg3, Pd1 and Pd2, a coarser mesh of k-points may change the gradient by up to a quarter, or by 0.04 × 10²¹ V/m² where it is small.", "Where the asymmetry is near 1, Vzz's sign and axis say little."]}, "run_times": {"this_property": ["Our DFT code, r²SCAN single point with electric field gradients, 2 runs (18 atoms, 800 eV cutoff): 34 s (256 k-points) and 51 s (500 k-points) on 16 vCPUs (Intel Xeon).", "Our DFT code, r²SCAN single point (18 atoms, 256 k-points): 26 s on 16 vCPUs (Intel Xeon).", "Together these used 30 vCPU-minutes."]}}